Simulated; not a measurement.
{"formula": "Ag2HgSnTe3S", "space_group": "Cm", "property": "electric field gradients and quadrupole couplings", "method": {"name": "r²SCAN+rVV10", "program": "dft", "known_error": "These runs use's own PAW data, which differ from the ground state's."}, "notes": ["The gradients are for atoms at rest. Vzz is the tensor's principal value of largest size. A coupling is the size of eQVzz/h, for the isotope's tabulated quadrupole moment Q (Stone, IAEA, INDC(NDS)-0833, 2021). A site's number counts its element's sites in the structure's order.", "Spin–orbit coupling is left out, which can move the gradients at and beside Hg, Sn and Te. In our tests it moved some heavy elements' by next to nothing, and Bi's in Bi₂Se₃ by over half.", "We haven't compared a gradient at Hg with measurement, so the known error doesn't cover it.", "The remaining notes are on the crystal's structure and ground state.", "The ground state's two gaps alone don't show whether spin–orbit coupling has inverted the bands.", "r²SCAN+rVV10 puts Cu's and Ag's filled d levels too high, so such a compound's gap is typically 0.6 to 1.1 eV too narrow, and can close."], "caution": "Some of these results are doubtful; see the notes after them.", "structure": {"cell": {"a": 8.739, "b": 8.94, "c": 7.628, "beta": 124.69}, "sites": [["Ag", "4b", 0, 0.219, 0], ["Hg", "2a", 0.5279, 0, 0.4713], ["Sn", "2a", 0.0243, 0, 0.4622], ["Te", "2a", 0.6351, 0, 0.1879], ["Te", "4b", 0.1214, 0.2446, 0.7298], ["S", "2a", 0.1451, 0, 0.2423]], "relaxed_in": "r²SCAN+rVV10", "starting_structure": "a calculated one from the Open Quantum Materials Database"}, "values": {"sites": {"Ag": {"Vzz_1e21_V_per_m2": -6.22, "asymmetry": 0.64}, "Hg": {"Vzz_1e21_V_per_m2": 19.1, "asymmetry": 0.16, "Vzz_axis": "at 15° to its shortest bond (to S)", "isotope": "201Hg", "quadrupole_coupling_size_MHz": 179, "highest_NQR_line_MHz": 89.8}, "Sn": {"Vzz_1e21_V_per_m2": 1.78, "asymmetry": 0.91}, "Te1": {"Vzz_1e21_V_per_m2": 34.8, "asymmetry": 0.89}, "Te2": {"Vzz_1e21_V_per_m2": 39.4, "asymmetry": 0.94}, "S": {"Vzz_1e21_V_per_m2": 10.8, "asymmetry": 0.26, "isotope": "33S", "quadrupole_coupling_size_MHz": 18.1, "highest_NQR_line_MHz": 9.13}}}, "ground_state": {"method": "r²SCAN+rVV10", "program": "dft", "energy_above_hull_meV_per_atom": 46, "magnetic_order": "none"}, "notes_on_the_results": {"notes": ["Where the asymmetry is near 1, Vzz's sign and axis say little."]}, "run_times": {"this_property": ["r²SCAN+rVV10 single point with electric field gradients (8 atoms, 144 k-points): 36 s on 4 vCPUs (Intel Xeon)."]}}